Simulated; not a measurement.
{"title": "HF turning OH into H₂O, on Mo(110), with half a layer of O in threefold hollows (2×1) (after 1 HF)", "sort": "an anion's removal by an acid", "process": "chemical etching, by neutral molecules or atoms in a vacuum, with no ions, light or solvent", "equation": "*Mo + *OH + HF(g) → *Mo–F + H₂O(g)", "notation": "A star marks an atom that is bound to the rest of the solid, a dot a dangling bond, and (g) one molecule or atom in the gas. A cation is written with every halogen that touches it, shared ones included, and without its other anions, so that isn't its valence.", "surface": "Mo(110), with half a layer of O in threefold hollows (2×1). The surface had already been through *Mo + *O + HF(g) → *Mo–F + *O–H. Each earlier step gave the lowest such product that a search found, whatever its barrier.", "molecules": ["HF, hydrogen fluoride"], "series": [{"series": "A molecule parts over two of the surface's atoms (the etchant: HF; the proton's relay: none; the earlier steps: 1 × HF on one anion; the atoms to which its halves are drawn: a cation and OH)", "what_changes": "the surface and its site", "here": "Mo(110), with half a layer of O in threefold hollows (2×1); Mo and OH"}, {"series": "A molecule parts over two of the surface's atoms (the etchant: HX; the proton's relay: none; the surface: Mo(110), with half a layer of O in threefold hollows (2×1); the earlier steps: 1 × HX on one O; the atoms to which its halves are drawn: Mo and OH)", "what_changes": "the halogen X", "here": "F"}], "method": {"slab": "The slab was cut from the bulk crystal, with 4 atomic layers. The lowest 2 are held at the bulk's places. For this record DFT relaxed all but the 32 held atoms of the slab's 74 (Mo₆₄HO₈F), in a periodic cell of 10.89 by 10.89 Å at 109° (1.12 nm²) that is 22.5 Å high.", "dft": "Plane-wave PAW DFT, with a cutoff of 570 eV (around which the plane waves fade out), a 3×3 mesh of k-points centred on Γ, Gaussian smearing of 0.2 eV and a dipole correction. Each gas is one molecule in a box, at the same cutoff. Structures were converged on r²SCAN+rVV10's own forces, to 0.03 eV/Å unless a doubt says otherwise, by our optimiser, in which a learned potential only chooses the next point. Each energy is then a single point with a search for lower electronic states, magnetic ones included. The values in rev-vdW-DF2 and RPBE are such single points on r²SCAN+rVV10's structures, and not those methods' own minima or saddles. RPBE has no dispersion term, so can put a state that dispersion binds, as it does a large adsorbed molecule, far too high.", "search": "Paths were searched with the potential PET-MAD (PET-MAD-S 1.6, learned from r²SCAN without spin), with D3(BJ) added. From 6 choices of reacting atoms it relaxed 104 poses with the bonds half made, tried to climb from 12 of them to saddles, and drove the bonds from 10 other starts, and found 10 paths, repeats included. The choices were of these sorts: over two bonded atoms; over two atoms that aren't bonded. 6 of the lowest paths were then tried in DFT. The record gives one that runs downhill from the gas if there is one, and otherwise the lowest, preferring those without side reactions. Each saddle has a negative curvature in DFT, and was followed down on both sides. A lower path, or another reaction altogether, may exist. Any barrier between the gas and the path's start wasn't searched for in DFT. Beside those counts, a second search from 28 new starts, with another learned potential, offered DFT two further paths. The lowest product was also sought by a second search, from new starts.", "zero_point_terms": "They are harmonic, from the vibrations of 8 atoms at and around the reacting bonds, with all the others held.", "warnings": "The optimiser's points go through the program's interface for dynamics, which can warn of a trajectory's energy whenever the search jumps to an unrelated structure. A real change of electronic state at a given structure shows against its single point, and is then listed as a doubt."}, "known_errors": ["This sort of step hasn't been checked against measurements. Where 17 saddles from the same search were set against experiments, mostly for small molecules on silicon and metals, r²SCAN+rVV10's energy from the gas was off by 0.38 eV on average (70% of their mean size), and too low in 16. In a related check of 14 measured bonds of H, O, Cl and I atoms to metals, r²SCAN+rVV10 overbound by a mean 12% (28% in the four with a halogen), where RPBE erred by 5%.", "In a random 44 steps with a whole barrier, a harder search from another seed moved that by a mean 0.04 eV (3%), and lowered no highest saddle by over 0.05 eV, but in two it found only a barrier 0.3 or 0.5 eV (5 or 48%) higher. Of eight with a partial or stray path, it lowered one by 1.05 eV (75% of those barriers' mean). Of 11 with no barrier, it gave a saddle in one. ", "Energies are electronic ones, extrapolated to no smearing, with no zero-point, thermal or entropy terms and no spin–orbit coupling. They hold for this slab and coverage, and the slab's size wasn't varied for this case.", "A surface that earlier steps prepared may not be in its lowest form. "], "doubts": ["The pattern of O is borrowed from W(110).", "Some of these results are doubtful; see the notes after them."], "reacting_bonds": {"mechanism_searched": "The molecule's F goes to Mo. Its H goes to OH, which leaves as H₂O.", "site_and_mechanism": "over two atoms that aren't bonded", "bonds_to_form": ["Mo58–F75", "O65–H76"], "bonds_to_break": ["F75–H76"], "bonds_free_to_break_or_stay": ["O65–Mo49", "O65–Mo53", "O65–Mo54"]}, "outcome": "One saddle was found on the path. The step's largest rise is from the adsorbed complex to the products apart.", "values": [{"quantity": "barrier", "definition": "The energy of the saddle less that of the adsorbed complex. The path itself starts 0.22 eV above the latter, and no barrier between those two was calculated.", "eV": {"r²SCAN+rVV10": 0.3, "rev-vdW-DF2": 0.36, "RPBE": 0.46}, "agreement": "The slab's 2 methods with dispersion span 0.06 eV, or 20% of r²SCAN+rVV10's value.", "zero_point_term_to_add_eV": {"r²SCAN+rVV10": -0.02}}, {"quantity": "saddle's energy from the gas", "definition": "The energy of the saddle less that of the reactants apart. It's negative where the saddle lies below the gas's level.", "eV": {"r²SCAN+rVV10": -0.29, "rev-vdW-DF2": -0.18, "RPBE": 0.2}, "agreement": "The slab's 2 methods with dispersion agree on the sign, and span 0.11 eV, or 38% of r²SCAN+rVV10's value. RPBE, without dispersion, has the opposite sign to r²SCAN+rVV10.", "zero_point_term_to_add_eV": {"r²SCAN+rVV10": 0.07}}, {"quantity": "reverse barrier", "definition": "The energy of the saddle less that of the path's end.", "eV": {"r²SCAN+rVV10": 0.09, "rev-vdW-DF2": 0.04, "RPBE": 0.01}, "agreement": "The slab's 2 methods with dispersion span 0.05 eV.", "zero_point_term_to_add_eV": {"r²SCAN+rVV10": -0.04}}, {"quantity": "largest rise", "definition": "Each method's own largest rise from one state to a later one, between the reactants and the products, among the states that it calculated. In r²SCAN+rVV10 it's from the adsorbed complex to the products apart. In r²SCAN+rVV10 its surface after the step lies 0.37 eV above the lowest product found, so a better way to the gas may need up to that much less.", "eV": {"r²SCAN+rVV10": 1.06, "rev-vdW-DF2": 1.0, "RPBE": 0.53}, "agreement": "The slab's 2 methods with dispersion span 0.06 eV, or 6% of r²SCAN+rVV10's value.", "zero_point_term_to_add_eV": {"r²SCAN+rVV10": -0.1}}, {"quantity": "adsorption energy", "definition": "The energy of the adsorbed complex less that of the reactants apart. It's negative where the gas binds, before it reacts. Only places near the reacting sites were searched.", "eV": {"rev-vdW-DF2": -0.54, "RPBE": -0.26}, "zero_point_term_to_add_eV": {"r²SCAN+rVV10": 0.09}}, {"quantity": "reaction energy", "definition": "The energy of the products apart less that of the reactants apart. It's negative where the step releases energy. The surface after was relaxed from this path's end, and may not be in its lowest form.", "eV": {"r²SCAN+rVV10": 0.47, "rev-vdW-DF2": 0.46, "RPBE": 0.26}, "agreement": "The slab's 2 methods with dispersion agree on the sign, and span 0.01 eV, or 2% of r²SCAN+rVV10's value. RPBE, without dispersion, has the same sign as r²SCAN+rVV10.", "zero_point_term_to_add_eV": {"r²SCAN+rVV10": 0.0}}, {"quantity": "reaction energy to the lowest product found", "definition": "The same equation's energy, to the lowest product of a separate search over sites and conformers, which a learned potential proposed and DFT relaxed. No path to that product was calculated. This case's series take this value. Its route or site: over two bonded atoms. In it F75 is bonded to Mo53, Mo54 and Mo49.", "eV": {"r²SCAN+rVV10": 0.1, "rev-vdW-DF2": 0.14, "RPBE": -0.03}, "agreement": "The slab's 2 methods with dispersion agree on the sign, and span 0.04 eV."}, {"quantity": "reaction energy before anything leaves", "definition": "The energy of the path's end less that of the reactants apart.", "eV": {"r²SCAN+rVV10": -0.39, "rev-vdW-DF2": -0.22, "RPBE": 0.19}, "agreement": "The slab's 2 methods with dispersion agree on the sign, and span 0.17 eV, or 44% of r²SCAN+rVV10's value. RPBE, without dispersion, has the opposite sign to r²SCAN+rVV10.", "zero_point_term_to_add_eV": {"r²SCAN+rVV10": 0.11}}, {"quantity": "desorption energy of what leaves", "definition": "The energy of the products apart less that of the path's end. It includes the surface's relaxation afterwards, and no barrier to it was searched for. In r²SCAN+rVV10 its surface after the step lies 0.37 eV above the lowest product found, so a better way to the gas may need up to that much less.", "eV": {"r²SCAN+rVV10": 0.85, "rev-vdW-DF2": 0.68, "RPBE": 0.07}, "agreement": "The slab's 2 methods with dispersion agree on the sign, and span 0.17 eV, or 20% of r²SCAN+rVV10's value. RPBE, without dispersion, has the same sign as r²SCAN+rVV10.", "zero_point_term_to_add_eV": {"r²SCAN+rVV10": -0.11}}], "rate_constants": {"about": "log₁₀ of rates in s⁻¹ over one saddle at one site, by harmonic transition-state theory. Each takes its method's energies, and r²SCAN+rVV10's quantum vibrations of the atoms that the zero-point terms cover, with those under 50 cm⁻¹ raised to that. The spread is that of the methods with dispersion. It isn't the whole error, since tunnelling, other paths, anharmonic motion and the other atoms' entropy are left out. None is given where a barrier is too low for the theory, or from a molecule that the method binds by under 3kT. They haven't been checked against measurements, and aren't rates of growth or etching.", "tables": [{"of": "From the gas over the saddle. It's for a free site and an ideal gas at 1 Torr, and holds while adsorbed molecules mostly desorb again. None is given where they would mostly fill the site. The products lie above this saddle, so the whole step can be far slower.", "rates": [{"celsius": 25, "log10_per_second": {"r²SCAN+rVV10": null, "rev-vdW-DF2": 4.6, "RPBE": -1.8}}, {"celsius": 250, "log10_per_second": {"r²SCAN+rVV10": 4.6, "rev-vdW-DF2": 3.5, "RPBE": -0.1}, "spread_in_decades": 1.1}, {"celsius": 600, "log10_per_second": {"r²SCAN+rVV10": 3.6, "rev-vdW-DF2": 3.0, "RPBE": 0.8}, "spread_in_decades": 0.6}]}, {"of": "From the adsorbed complex over the saddle. The molecule can desorb instead, so this doesn't rank gases by how readily they react. The products lie above this saddle, so the whole step can be far slower.", "rates": [{"celsius": 25, "log10_per_second": {"r²SCAN+rVV10": 7.5, "rev-vdW-DF2": 6.4, "RPBE": 4.7}, "spread_in_decades": 1.1}, {"celsius": 250, "log10_per_second": {"r²SCAN+rVV10": 9.6, "rev-vdW-DF2": 9.0, "RPBE": 8.0}, "spread_in_decades": 0.6}, {"celsius": 600, "log10_per_second": {"r²SCAN+rVV10": 10.7, "rev-vdW-DF2": 10.3, "RPBE": null}, "spread_in_decades": 0.4}]}, {"of": "Backwards from the path's end over the saddle. The molecule can desorb instead, so this doesn't rank gases by how readily they react.", "rates": [{"celsius": 25, "log10_per_second": {"r²SCAN+rVV10": 11.4, "rev-vdW-DF2": null, "RPBE": null}}, {"celsius": 250, "log10_per_second": {"r²SCAN+rVV10": 11.8, "rev-vdW-DF2": null, "RPBE": null}}, {"celsius": 600, "log10_per_second": {"r²SCAN+rVV10": 12.0, "rev-vdW-DF2": null, "RPBE": null}}]}]}, "states": {"about": "All of these are r²SCAN+rVV10's, unless a key names another method. An atom's number is its place in the cell, and a bonded neighbour is any atom within about 1.3 times the sum of the covalent radii, which at a saddle can be a mere contact. Energies count from the surface before the step, with any arriving gas far away. An imaginary wavenumber is from DFT's curvature along a direction that the optimiser's model gave, so its size is a lower limit. Stiff vibrations are the harmonic ones above 1300 cm⁻¹, of the atoms around the reacting bonds alone. Where a molecule has no bound empty level, its LUMO is a state of its box. A d band's centre is taken from 10 eV below the Fermi level to 5 eV above. The dipole is the whole cell's, and is positive where its positive end is on top.", "in_order": [{"state": "the surface before the step", "is": "a minimum", "lengths_Å": {"O65–Mo49": 2.22, "O65–Mo53": 2.12, "O65–Mo54": 2.18}, "stiff_vibrations_per_cm": [3762], "bonded_neighbours_Å": {"Mo49": "O65 2.22, F73 2.24, 10 Mo at 2.54 to 3.26", "Mo53": "O68 2.03, O65 2.12, 10 Mo at 2.56 to 3.17", "Mo54": "O66 2.04, O65 2.18, 10 Mo at 2.59 to 3.20", "Mo58": "O70 2.02, 10 Mo at 2.59 to 3.20", "O65": "H74 0.97, Mo53 2.12, Mo54 2.18, Mo49 2.22"}, "bader_charges_e": {"Mo49": 0.39, "Mo53": 0.53, "Mo54": 0.48, "Mo58": 0.38, "O65": -1.24}, "work_function_eV": 4.79, "d_band_centres_from_the_fermi_level_eV": {"Mo49": -0.48, "Mo53": -0.43, "Mo54": -0.41, "Mo58": -0.52}, "dipole_e_Å": -0.01}, {"state": "the arriving gas", "is": "a molecule of HF", "lengths_Å": {"F75–H76": 0.92}, "stiff_vibrations_per_cm": [4095], "bonded_neighbours_Å": {"F75": "H76 0.92", "H76": "F75 0.92"}, "bader_charges_e": {"F75": -0.72, "H76": 0.72}, "homo_lumo_gap_eV": {"r²SCAN+rVV10": 9.73}}, {"state": "the adsorbed complex", "is": "a minimum off the path, the lowest that was found with the gas whole, which may lie at another site", "lengths_Å": {"F75–H76": 0.97, "H76–O68": 1.57, "F75–H74": 1.73}, "stiff_vibrations_per_cm": [3106, 3405], "bonded_neighbours_Å": {"O68": "Mo56 2.05, Mo52 2.07, Mo53 2.09", "H74": "O65 0.99", "F75": "H76 0.97", "H76": "F75 0.97"}, "bader_charges_e": {"O68": -1.17, "H74": 0.67, "F75": -0.76, "H76": 0.73, "sum over the atoms from the gas": -0.03}, "work_function_eV": 5.33, "dipole_e_Å": -0.35, "other_bonds_since_the_reactants": "Mo50–F73 and Mo61–F73 formed, and Mo52–F73 and Mo64–F73 parted"}, {"state": "the path's start", "is": "a minimum", "energy_eV": -0.37, "lengths_Å": {"Mo58–F75": 2.22, "O65–H76": 1.28, "F75–H76": 1.06, "O65–Mo49": 3.26, "O65–Mo53": 2.17, "O65–Mo54": 2.24}}, {"state": "the saddle", "is": "a saddle", "energy_eV": -0.29, "lengths_Å": {"Mo58–F75": 2.13, "O65–H76": 1.06, "F75–H76": 1.33, "O65–Mo49": 3.32, "O65–Mo53": 2.28, "O65–Mo54": 2.28}, "angles_deg": {"H76–F75–Mo58": 104, "F75–H76–O65": 152, "Mo49–O65–H76": 159, "Mo53–O65–H76": 99, "Mo54–O65–H76": 107}, "imaginary_wavenumber_per_cm": 109, "stiff_vibrations_per_cm": [1388, 2252, 3762], "bonded_neighbours_Å": {"Mo49": "F73 2.23, 10 Mo at 2.53 to 3.20", "Mo53": "O68 2.03, O65 2.28, 10 Mo at 2.60 to 3.19", "Mo54": "O66 2.04, O65 2.28, 10 Mo at 2.64 to 3.22", "Mo58": "O70 2.08, F75 2.13, 10 Mo at 2.64 to 3.23", "O65": "H74 0.97, H76 1.06, Mo53 2.28, Mo54 2.28", "F75": "Mo58 2.13", "H76": "O65 1.06"}, "bader_charges_e": {"Mo49": 0.17, "Mo53": 0.47, "Mo54": 0.46, "Mo58": 0.6, "O65": -1.26, "F75": -0.73, "H76": 0.69}, "work_function_eV": 4.83, "dipole_e_Å": -0.04}, {"state": "the path's end", "is": "a minimum", "energy_eV": -0.39, "lengths_Å": {"Mo58–F75": 2.2, "O65–H76": 0.99, "F75–H76": 1.6, "O65–Mo49": 3.32, "O65–Mo53": 2.37, "O65–Mo54": 2.33}, "stiff_vibrations_per_cm": [1488, 3308, 3763], "bonded_neighbours_Å": {"Mo49": "F73 2.21, 10 Mo at 2.52 to 3.20", "Mo53": "O68 2.02, O65 2.37, 10 Mo at 2.64 to 3.23", "Mo54": "O66 2.04, O65 2.33, 10 Mo at 2.63 to 3.21", "Mo58": "O70 2.06, F75 2.20, 10 Mo at 2.63 to 3.23", "O65": "H74 0.97, H76 0.99, Mo54 2.33, Mo53 2.37", "F75": "Mo57 2.20, Mo58 2.20", "H76": "O65 0.99"}, "bader_charges_e": {"Mo49": 0.17, "Mo53": 0.46, "Mo54": 0.43, "Mo58": 0.55, "O65": -1.25, "F75": -0.74, "H76": 0.67}, "work_function_eV": 4.65, "dipole_e_Å": 0.07, "other_bonds_since_the_reactants": "Mo57–F75 formed"}, {"state": "the surface after the step", "is": "a minimum", "lengths_Å": {"Mo58–F75": 2.38}, "bonded_neighbours_Å": {"Mo49": "F73 2.26, 10 Mo at 2.57 to 3.18", "Mo53": "O68 2.02, F75 2.26, 10 Mo at 2.69 to 3.20", "Mo54": "O66 2.03, 10 Mo at 2.60 to 3.18", "Mo58": "O70 2.04, F75 2.38, 10 Mo at 2.60 to 3.24", "F75": "Mo57 2.10, Mo53 2.26, Mo58 2.38"}, "bader_charges_e": {"Mo49": 0.19, "Mo53": 0.51, "Mo54": 0.3, "Mo58": 0.51, "F75": -0.72}, "work_function_eV": 5.32, "dipole_e_Å": -0.34, "other_bonds_since_the_reactants": "Mo53–F75 and Mo57–F75 formed"}, {"state": "the leaving gas", "is": "a molecule of H₂O", "lengths_Å": {"O65–H76": 0.96}, "stiff_vibrations_per_cm": [1642, 3811, 3913], "bonded_neighbours_Å": {"O65": "H74 0.96, H76 0.96", "H76": "O65 0.96"}, "bader_charges_e": {"O65": -1.14, "H76": 0.57}, "homo_lumo_gap_eV": {"r²SCAN+rVV10": 7.22}}]}, "structures": {"about": "Positions in Å of the reacting groups and the atoms that hold them, with the vacuum along +z. The minima and saddles are r²SCAN+rVV10's. The slab is periodic in its plane, so two bonded atoms may be printed a cell apart.", "the path's start": "Mo49 3.40 5.17 12.55; Mo53 6.39 5.14 12.75; Mo54 5.43 7.65 12.66; Mo57 8.92 5.21 12.60; Mo58 8.08 7.80 12.76; O65 5.77 6.35 14.45; H74 5.04 6.13 15.04; F75 7.70 7.52 14.93; H76 6.80 6.95 14.92", "the saddle": "Mo49 3.41 5.17 12.55; Mo53 6.35 5.11 12.68; Mo54 5.43 7.65 12.67; Mo57 8.95 5.21 12.67; Mo58 8.07 7.79 12.73; O65 5.81 6.36 14.51; H74 5.16 6.14 15.19; F75 8.06 6.86 14.64; H76 6.79 6.57 14.85", "the path's end": "Mo49 3.42 5.17 12.55; Mo53 6.31 5.10 12.65; Mo54 5.43 7.66 12.66; Mo57 8.98 5.22 12.73; Mo58 8.06 7.82 12.67; O65 5.76 6.38 14.57; H74 5.07 6.17 15.21; F75 8.15 6.42 14.37; H76 6.66 6.42 14.97"}, "notes_on_the_results": {"doubts": ["Another proposed path, which might be lower, came to nothing in DFT. A fragment took another site first."]}, "run_times": ["search for the lowest product with the learned potential PET-MAD and D3(BJ), 2 runs (74 to 76 atoms): 145 to 156 s each on 16 vCPUs (AMD EPYC, Intel Xeon).", "r²SCAN+rVV10 relaxation, with the learned potential PET-MAD choosing the steps, 14 runs (72 to 76 atoms): 99 to 706 s each on 16 vCPUs (AMD EPYC, Intel Xeon).", "r²SCAN+rVV10 single point, with a search for lower electronic states, 17 runs (72 to 76 atoms): 444 to 1,787 s each on 16 vCPUs (AMD EPYC, Intel Xeon).", "r²SCAN+rVV10 relaxation of a molecule in the DFT code, with the learned potential PET-MAD choosing the steps, 2 runs (2 to 3 atoms): 11 to 25 s each on 8 vCPUs (AMD EPYC, Intel Xeon).", "r²SCAN+rVV10 single point of a molecule in the DFT code, with a search for lower electronic states, 2 runs (2 to 3 atoms): 17 to 20 s each on 8 vCPUs (AMD EPYC, Intel Xeon).", "relaxations with the learned potential PET-MAD and D3(BJ), 2 runs (73 to 74 atoms): 101 to 125 s each on 8 vCPUs (AMD EPYC).", "search for the step's paths with the learned potential PET-MAD and D3(BJ) (76 atoms): 1,568 s on 16 vCPUs (AMD EPYC).", "starts for a second search with the learned potential PET-MAD and D3(BJ) (76 atoms): 136 s on 8 vCPUs (Intel Xeon).", "searches for saddles and their ends with a learned potential, and not DFT (76 atoms): 114 s on one shared H100.", "single points on a second search's paths with the learned potential PET-MAD and D3(BJ) (76 atoms): 87 s on 4 vCPUs (AMD EPYC).", "r²SCAN+rVV10 search for saddles and their ends in the DFT code, with the learned potential PET-MAD choosing the steps (76 atoms): 3,902 s on 16 vCPUs (AMD EPYC).", "first guesses at the step's saddles with the learned potential PET-MAD and D3(BJ) (76 atoms): 202 s on 16 vCPUs (AMD EPYC).", "relaxations with a learned potential, and not DFT (73 atoms): 19 s on one shared H100.", "checks of the proposed structures with the learned potential PET-MAD and D3(BJ) (76 atoms): 35 s on 8 vCPUs (AMD EPYC).", "rev-vdW-DF2 single point, with a search for lower electronic states, 2 runs (73 to 74 atoms): 377 to 620 s each on 16 vCPUs (Intel Xeon).", "RPBE single point, with a search for lower electronic states, 2 runs (73 to 74 atoms): 369 to 536 s each on 16 vCPUs (Intel Xeon).", "rev-vdW-DF2 single point of a molecule in the DFT code, with a search for lower electronic states, 2 runs (2 to 3 atoms): 9 to 10 s each on 8 vCPUs (AMD EPYC).", "RPBE single point of a molecule in the DFT code, with a search for lower electronic states, 2 runs (2 to 3 atoms): 6 to 8 s each on 8 vCPUs (AMD EPYC, Intel Xeon).", "rev-vdW-DF2 single points on 4 structures in the DFT code, with a search for lower electronic states (76 atoms): 1,144 s on 16 vCPUs (AMD EPYC).", "RPBE single points on 4 structures in the DFT code, with a search for lower electronic states (76 atoms): 1,573 s on 16 vCPUs (Intel Xeon).", "r²SCAN+rVV10 force constants by finite differences in the DFT code, 5 runs (73 to 76 atoms): 817 to 3,048 s each on 16 vCPUs (AMD EPYC, Intel Xeon).", "r²SCAN+rVV10 force constants by finite differences in the DFT code, 2 runs (2 to 3 atoms): 25 to 55 s each on 8 vCPUs (AMD EPYC, Intel Xeon)."]}